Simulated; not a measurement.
{"formula": "FeNiPt4", "space_group": "Cmmm", "property": "band gap", "method": {"name": "HSE06, without phonons or spin–orbit coupling", "program": "dft", "known_error": "In our tests HSE06 closed several narrow gaps, of up to 0.3 eV, and an optical one of 0.75 eV. A zero can also be false where the real crystal has a lower symmetry."}, "notes": ["The remaining notes are on the crystal's structure and ground state.", "r²SCAN can give a metal moments that are too large, or that the real one lacks, and can choose the wrong order."], "structure": {"cell": {"a": 3.874, "b": 11.269, "c": 3.879}, "sites": [["Fe", "2a", 0, 0, 0], ["Ni", "2c", 0.5, 0, 0.5], ["Pt", "4i", 0, 0.3448, 0], ["Pt", "4j", 0, 0.1581, 0.5]], "relaxed_in": "r²SCAN", "starting_structure": "a guess, made by putting other elements into another crystal's structure, and relaxing or resizing it with learned potentials"}, "values": {"band_gap_eV": 0.0}, "ground_state": {"method": "r²SCAN", "program": "dft", "energy_above_hull_meV_per_atom": 0, "band_gap_eV": 0.0, "band_gap_with_spin_orbit_eV": 0.0, "magnetic_order": "ferromagnetic"}, "notes_on_the_results": {"notes": ["Neither spin has a gap at the Fermi level in HSE06."]}, "run_times": {"this_property": ["HSE06 single point with band energies (6 atoms, 300 k-points, bands at 10 k-points, spin-polarised): 10 min on 16 vCPUs (AMD EPYC).", "HSE06 single point (6 atoms, 300 k-points, spin-polarised): 3.0 min on 16 vCPUs (AMD EPYC).", "Together these used 3.5 vCPU-hours."]}}